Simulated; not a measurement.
{"formula": "Zn2Ge2As3P", "space_group": "C2", "property": "point defect", "of": {"defect": "Ce on Zn's site"}, "method": {"name": "r²SCAN supercell at one k-point, searched from several starting structures in PBEsol, corrected for its size, and set against HSE06's band edges", "program": "VASP 6.6.1, with our DFT code for the band edges and the permittivity, and pydefect 0.10.1 for the correction", "known_error": "Levels of a 4f shell weren't checked against measurement, but in r²SCAN Eu's lay 1.1 and 2.9 eV nearer the valence band, in two crystals, than an empirical model of spectra puts them; formation energies were 0.5 eV off for Schottky and Frenkel pairs, nearly all in halides, and a like calculation of neutral oxygen vacancies was 0.8 eV off."}, "notes": ["Charges from +2 to −4 were calculated, in a supercell of 48 atoms whose images lie 10.5 Å apart. There, at one mean-value k-point, away from Γ, VASP relaxed 28 defect structures with PBEsol, and then, with r²SCAN, the best at each charge that the defect held. A relaxation stops, often at its first step in the second functional, once it is predicted to gain under 4 meV more in the first or 8 meV in the second, and that gain is counted. One that runs out of steps may have up to 50 meV left. The size correction (after Kumagai and Oba) uses a static permittivity of 14.0 to 14.5 by axis.", "Where Ce has a partly filled d or f shell, its levels are less sure, since r²SCAN misplaces such a shell. Spin–orbit coupling is left out, though it is strong in the f shell of Ce.", "Only the nearest neighbours are listed, so longer bonds may be left out."], "caution": "Some of these results are doubtful; see the notes after them.", "values": {"host_band_gap_eV": 1.35, "stable_charges": null, "transition_levels": [{"charges": "+1/0", "above_valence_band_eV": null, "below_conduction_band_eV": null}], "formation_energy_with_fermi_level_at_valence_band_top_eV": {"+2": 2.41, "+1": 2.3, "0": null}, "formation_energy_with_fermi_level_in_mid_gap_eV": 2.97, "growth_for_these_energies": {"favours_the_defect": "most", "chemical_potentials_from_elements_at_0_K_eV": {"Ce": -3.38, "Zn": -0.67}, "in_equilibrium_with": ["solid ZnGeP₂ from the Materials Project", "solid CeAs from the Materials Project", "solid GeAs from the Materials Project"]}, "unpaired_electrons": {"+1": 1}}, "structure": {"cell": {"a": 12.393, "b": 5.625, "c": 5.605, "beta": 116.63}, "sites": [["Zn", "4c", 0.1208, 0, 0.8612], ["Ge", "4c", 0.1236, 0.4862, 0.3786], ["As", "2a", 0, 0.7392, 0], ["As", "4c", 0.2499, 0.2404, 0.2488], ["P", "2b", 0, 0.2484, 0.5]], "relaxed_in": "r²SCAN", "starting_structure": "a calculated one from the Open Quantum Materials Database"}, "ground_state": {"method": "r²SCAN", "program": "our DFT code", "energy_above_hull_meV_per_atom": 3, "magnetic_order": "none"}, "notes_on_the_results": {"notes": ["Aligned by the mean electrostatic potential, HSE06's valence-band top lies 0.21 eV below r²SCAN's, and its conduction-band bottom 0.23 eV above r²SCAN's, whose gap is 0.92 eV with the supercell's settings. Unless it is said below, a deep level stays put while those edges move, so its depth changes by that edge's shift.", "The level (+1/0) isn't given: a further electron may well be held like the one before it, but this method can't show how deeply. Whatever that state's energy, the charges +1 and −1 cross 1.08 eV above the valence-band top and 0.27 eV below the conduction-band bottom, so the donor level is at least that deep.", "At a charge of +1, with one unpaired electron and 96% of the atoms' spin on one Ce, it has 1 P at 2.70 Å, 3 As at 2.80 to 3.18 Å and 1 Zn at 3.17 Å, where Zn had 1 P at 2.36 Å and 3 As at 2.45 Å, and lies 1.0 Å off the site. At a charge of −1, with one unpaired electron and 94% of the atoms' spin on one Ce, it has 1 P at 2.79 Å, 5 As at 2.81 to 3.53 Å, 1 Ge at 2.90 Å and 1 Zn at 3.40 Å, where Zn had 1 P at 2.36 Å and 3 As at 2.45 Å, and lies 1.2 Å off the site, and one As atom has moved 1.3 Å away from the defect's site.", "At a charge of −2 it or the atoms near it can rearrange, but the best such structure that was found misses being stable by 0.58 eV where it comes nearest: it has 4 As at 2.75 to 3.23 Å, 1 P at 2.75 Å, 1 Ge at 2.86 Å and 1 Zn at 3.30 Å, where Zn had 1 P at 2.36 Å and 3 As at 2.45 Å, and lies 1.4 Å off the site, and one As atom has moved 1.2 Å away from the defect's site.", "These energies put the crystal 3 meV per atom above its competing phases of other formulas, which is within the functional's error, so it is taken as level with them, which narrows the chemical potentials' range or fixes them.", "These further numbers aren't settled. By r²SCAN's own states, at +2, +1, 0, −1, −2, −3 and −4, (+1/0) lies 0.05 eV inside the conduction band.", "Whether a charge more negative than 0 is stable isn't known, since that turns on an energy that this method can't give.", "These numbers aren't settled, and are only for information. The charges that came out stable are +1 and −1. With the Fermi level at the valence-band top, the formation energy came out at 3.64 eV or less at a charge of 0, 4.45 eV at −1, 6.38 eV at −2, 7.85 eV at −3 and 10.23 eV at −4. A bound isn't a run's energy, but that of the next charge with a weakly bound carrier added. Counted from the valence-band top, the runs put the level (+1/−1) at 1.08 eV.", "The remaining notes are on the crystal's structure and ground state.", "At its size, the gap in r²SCAN is typically 20 to 40% too narrow, by our tests, and can be under half the real one."]}, "run_times": {"this_property": ["Our DFT code, r²SCAN single point (8 atoms, 48 k-points): 7 s on 4 vCPUs (AMD EPYC).", "Our DFT code, HSE06 single point with band energies (8 atoms, 5×5×5 k-mesh, bands at 3 k-points): 2.2 min on 16 vCPUs (AMD EPYC).", "Our DFT code, r²SCAN single point with band energies (8 atoms, 5×5×5 k-mesh, bands at 4 k-points): 10 s on 4 vCPUs (AMD EPYC).", "Our DFT code, r²SCAN DFPT Γ-point phonons, permittivity and Born charges with their ground state (8 atoms, 128 k-points, 432-point k-mesh for the density and further k-points of its own for the field's response): 2.5 min on 16 vCPUs (AMD EPYC).", "pydefect, finite-size charge corrections, 29 runs: 2 to 3 s each on 4 vCPUs, summing to 62 s.", "Its runs, timed or not, include those on the perfect crystal, and any on an element, but not those behind its hull of competing phases."]}}